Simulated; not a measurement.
{"formula": "AsSe", "space_group": "P-3m1", "property": "band gap", "method": {"name": "HSE06, without phonons or spin–orbit coupling, but for the values that name the coupling", "program": "dft"}, "notes": ["The change that spin–orbit coupling makes to the gap is from HSE06 made self-consistent with it.", "In our tests on 16 gaps under 4 eV, HSE06 with the coupling was 0.2 eV narrower than measured on average, and it can be 1 eV narrower in an ionic crystal."], "caution": "Some of these results are doubtful; see the notes after them.", "values": {"band_gap_eV": 0.06, "gap_type": "direct", "valence_top_at": "A", "conduction_bottom_at": "A", "least_direct_gap_eV": 0.06, "band_gap_with_spin_orbit_eV": 0.0}, "measured": ["Measured on As50Se50 (amorphous): optical gap 1.55 eV (298 K, photon energy where absorption coefficient is about 8 cm-1, optical transmission).", "Measured on AsSe (amorphous): optical gap 2.0 eV (approximate).", "Measured on As50Se50 (amorphous): optical gap 1.55 eV (298 K, glass; edge at 15% transmission, 0.178 cm thick (absorption about 8 cm-1), optical transmission)."], "structure": {"cell": {"a": 3.76, "c": 22.544}, "sites": [["As", "2c", 0, 0, 0.1303], ["As", "2d", "1/3", "2/3", 0.2856], ["As", "2d", "1/3", "2/3", 0.529], ["Se", "2c", 0, 0, 0.3504], ["Se", "2d", "1/3", "2/3", 0.0658], ["Se", "2d", "1/3", "2/3", 0.7918]], "relaxed_in": "r²SCAN+rVV10", "starting_structure": "a guess, made by putting other elements into a known structure and scaling its cell"}, "ground_state": {"method": "r²SCAN+rVV10", "program": "dft", "energy_above_hull_meV_per_atom": 35, "band_gap_eV": 0.0, "magnetic_order": "none"}, "notes_on_the_results": {"notes": ["With the coupling, the bands touch or nearly do, so any gap is under 0.05 eV.", "The real crystal may still have a narrow gap.", "The remaining notes are on the crystal's structure and ground state.", "Another structure of this formula, a measured one (COD 9013605) in space group P2_1/c, made of separate As₄Se₄ molecules, lies 30 meV per atom below the crystal.", "The ground state's bands, in r²SCAN+rVV10, touch or overlap only slightly, and that functional can close a real gap."], "on_the_method": {"known_error": "In our tests on 27 semiconductors to which it gave under 1 eV, HSE06 missed the measured gap by 0.2 eV on average."}}, "run_times": {"this_property": ["HSE06 single point with band energies, 4 runs (12 atoms, 98 k-points): from 2.2 min (bands at 4 k-points) to 2.6 min (bands at 6 k-points) on 16 vCPUs (AMD EPYC), summing to 9.3 min.", "r²SCAN+SOC single point with band energies (12 atoms, 98 k-points, with a search for the band edges over many further k-points): 32 s on 16 vCPUs (AMD EPYC).", "HSE06 single point with band energies (12 atoms, 36 k-points, bands at 7 k-points): 60 s on 16 vCPUs (Intel Xeon).", "HSE06+SOC single point with band energies (12 atoms, 98 k-points, bands at 1 k-point): 10 min on 32 vCPUs (AMD EPYC).", "r²SCAN single point, 2 runs (12 atoms): 8 s (36 k-points) and 22 s (200 k-points) on 4 vCPUs (AMD EPYC).", "r²SCAN single point (12 atoms, 441 k-points): 14 s on 16 vCPUs (AMD EPYC).", "r²SCAN single point with band energies, 2 runs (12 atoms, 144 k-points): 23 s (bands at 61 k-points) and 36 s (bands at 374 k-points) on 16 vCPUs.", "r²SCAN single point with band energies (12 atoms, 144 k-points, bands at 28 k-points): 19 s on 4 vCPUs (AMD EPYC).", "Together these used 8.7 vCPU-hours."]}}